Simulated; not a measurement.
{"formula": "YPO4", "space_group": "I4_1/amd", "property": "the optical frequencies, with the atoms that move in each", "method": {"name": "lattice dynamics at Γ, starting from the crystal as relaxed in SCAN", "program": "VASP 6.6.1", "run_in": "SCAN", "as_run": ["VASP calculated the vibrations at Γ from displacements in SCAN, for the relaxed crystal."], "in_general": "The harmonic frequencies at the zone centre of the primitive cell are calculated in the ground state's own method and magnetic order, for a metal or an insulator. They leave out the longitudinal shift, anharmonicity and the rest of the zone, so they can't show that a crystal is stable. Against 15 or more crystals' measurements, r²SCAN's and HSE06's highest frequency was typically 2 or 3% off, more if soft. Our DFT code gives the force constants, or VASP the forces on displaced atoms, from which our own scripts take them. The scripts impose the crystal's symmetry and the acoustic sum rule, and find the modes."}, "notes": ["VASP calculated the vibrations at Γ from displacements in SCAN, for the relaxed crystal."], "values": {"lowest_optical_vibration_at_Γ_in_cm⁻¹": 114, "highest_vibration_at_Γ_without_the_longitudinal_shift_in_cm⁻¹": 1062}, "structure": {"origin_choice": 2, "cell": {"a": 6.889, "c": 6.016}, "sites": [["Y", "4a", 0, 0.75, 0.125], ["P", "4b", 0, 0.25, 0.375], ["O", "16h", 0, 0.0753, 0.2159]], "relaxed_in": "SCAN", "starting_structure": "a measured one from the Crystallography Open Database"}, "notes_on_the_results": {"notes": ["Optical vibrations at Γ in cm⁻¹, each with the element that has the largest share of its kinetic energy: 114 (100% O), 154 (×2, 53% O), 185 (82% Y), 209 (×2, 57% Y), 227 (×2, 46% Y), 232 (100% O), 301 (×2, 68% O), 306 (49% Y), 316 (59% O), 329 (100% O), 339 (×2, 92% O), 414 (100% O), 485 (100% O), 517 (×2, 71% O), 554 (100% O), 575 (×2, 77% O), 634 (65% O), 655 (71% O), 984 (100% O), 993 (×2, 59% O), 999 (100% O), 1026 (×2, 59% O), 1060 (60% O), 1062 (55% O). In a polar crystal these are the transverse frequencies.", "Each element's frequency in cm⁻¹, if one of its atoms moved in every primitive cell, all in step, with the other atoms held, as a root mean square over sites and directions: Y 211, P 737 and O 597. The root mean square of all the frequencies at Γ, with the three acoustic ones as zero, is 579 cm⁻¹."]}, "run_times": {"this_calculation": ["VASP, SCAN forces in one displaced cell for Γ phonons, 12 runs (12 atoms, 4×4×4 k-mesh): 67 s to 2.9 min each on 16 vCPUs, summing to 22 min."]}}